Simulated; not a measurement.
{"formula": "Zr4Re2N", "space_group": "Fd-3m", "property": "relaxed structure and formation energy", "method": {"name": "r²SCAN", "program": "dft", "known_error": "On alloys and other crystals with few anions or none in our tests, it missed measured formation enthalpies by 0.05 eV per atom and volumes by 1.5% on average. Its competing phases and elements may have used any of our builds. Put on one zero, their energies agreed within 0.13 meV per atom in nine of ten, but about one magnetic run in fifty ended in another state."}, "notes": ["A learned potential took the relaxation's first steps, and DFT finished it. No distortion of lower symmetry was looked for, except any that an order of spins or orbitals brings, so the crystal may be unstable against one.", "The values with spin–orbit coupling rest on a further run, with no atom moved. All the others leave it out.", "The hull is built from a list of measured and predicted phases of these elements, in the same method. Most of those were relaxed by a learned potential and then loosely by DFT, which in a few left the potential's cell as it was.", "In our tests the cohesive energies of 22 transition metals missed by 0.4 eV per atom on average, and a compound carries its elements' errors in proportion.", "The states at the Fermi level are averaged over about 0.1 eV.", "A label such as Zr1 counts that element's sites, in the structure's order.", "The formation energy is relative to ω-Zr (lower in r²SCAN than its usual form), hcp Re and N₂ molecules.", "Our list of phases has no other structure of this formula, so none was compared."], "values": {"formation_energy_eV_per_atom": -0.727, "energy_above_hull_meV_per_atom": 68, "cohesive_energy_eV_per_atom": 6.82, "band_gap_eV": 0.0, "states_at_fermi_level_per_eV_per_atom": 0.62, "unenhanced_sommerfeld_coefficient_mJ_per_K2_per_mol_of_atoms": 1.46, "density_g_per_cm3": 10.42, "volume_Å3_per_atom": 17.11, "magnetic_order": "none", "formation_energy_with_spin_orbit_eV_per_atom": -0.719, "band_gap_with_spin_orbit_eV": 0.0, "states_at_fermi_level_with_spin_orbit_per_eV_per_atom": 0.53, "dimensions_of_bonding": 3, "is_polar": false, "nearest_neighbours_Å": {"Zr–N": 2.32, "Zr–Re": 2.69}, "neighbours": {"Zr1": "6 Re at 2.69 Å and 6 Zr at 3.22 Å [icosahedron]", "Zr2": "2 N at 2.32 Å (142° apart), 4 Re (2 at 2.95 and 2 at 3.23 Å) and 10 Zr (2 at 3.22, 4 at 3.26 and 4 at 3.31 Å)", "Re": "9 Zr (3 at 2.69, 3 at 2.95 and 3 at 3.23 Å) and 3 Re at 2.91 Å", "N": "6 Zr at 2.32 Å [NZr₆ octahedron]"}, "lowest_mixture_of_other_formulas": [{"formula": "Zr21Re25", "space_group": "R-3c", "share_of_atoms": 0.526, "formation_energy_eV_per_atom": -0.387}, {"formula": "Zr2N", "space_group": "P4_2/mnm", "share_of_atoms": 0.36, "formation_energy_eV_per_atom": -1.38, "structure_is_from": "the Materials Project"}, {"formula": "Zr4N", "space_group": "Cmce", "share_of_atoms": 0.114, "formation_energy_eV_per_atom": -0.83, "structure_is_from": "Alexandria"}], "energy_above_that_mixture_meV_per_atom": 68}, "structure": {"origin_choice": 2, "cell": {"a": 12.42}, "sites": [["Zr", "16c", 0, 0, 0], ["Zr", "48f", 0.4396, 0.125, 0.125], ["Re", "32e", 0.2078, 0.2078, 0.2078], ["N", "16d", 0.5, 0.5, 0.5]], "relaxed_in": "r²SCAN", "before_relaxation": {"source": "a calculated one from the Materials Project", "space_group": "Fd-3m", "origin_choice": 2, "cell": {"a": 12.521}, "sites": [["Zr", "16c", 0, 0, 0], ["Zr", "48f", 0.4391, 0.125, 0.125], ["Re", "32e", 0.208, 0.208, 0.208], ["N", "16d", 0.5, 0.5, 0.5]]}}, "notes_on_the_results": {"notes": ["The relaxed crystal is itself among the listed phases, one from the Materials Project, and the Materials Project or the COD lists a sample in its space group.", "No lower state came from starting with parallel spins."]}, "run_times": {"relaxation_and_ground_state": ["The learned potential PET-MAD, first guess at the structure, which DFT may not use (28 atoms): 10 s on 4 vCPUs (Intel Xeon).", "r²SCAN single point, 5 runs (28 atoms): from 10 s (4×4×4 k-mesh, light settings) to 40 s (6×6×6 k-mesh) on 4 vCPUs, summing to 2.1 min.", "r²SCAN relaxation (28 atoms, 5×5×5 k-mesh, 4 steps): 44 s on 4 vCPUs (Intel Xeon Platinum 8488C).", "r²SCAN single point with band energies (28 atoms, 5×5×5 k-mesh, bands at 32 k-points): 66 s on 4 vCPUs (Intel Xeon Platinum 8375C).", "r²SCAN single point with density of states (28 atoms, 4×4×4 k-mesh, 8×8×8 k-mesh for the density of states): 55 s on 4 vCPUs (Intel Xeon Platinum 8259CL).", "r²SCAN+SOC single point with density of states (28 atoms, 4×4×4 k-mesh, 8×8×8 k-mesh for the density of states): 5 s on one H100 GPU.", "Together these used 20 vCPU-minutes and 5 s of an H100."]}}